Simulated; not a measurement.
{"formula": "Pd5Ag2Sb", "space_group": "I4/mmm", "property": "optical response and colour of a metal", "method": {"name": "r²SCAN", "program": "dft", "known_error": "In our tests on 21 metals, its reflectance near 633 nm missed the measured one by 4 percentage points in the median, but by 19 to 28 in copper, TiN and AuAl₂, and in an earlier test by 38 in VN."}, "notes": ["The spectrum is that of independent particles, without local fields or spin–orbit coupling. The free electrons' damping isn't calculated, but taken as 0.1 eV. The transitions between bands are smeared by 0.1 eV, and their lifetimes, which would smooth peaks and dips, are left out.", "A reflectance is a flat surface's at normal incidence, and the colour is that of its mirror reflection in daylight. They and ε are means over polarisations. The film is free-standing and has that mean ε, and the sunlight is AM1.5G. The sphere is far smaller than the wavelength, and a value for a range is a mean over photon energy.", "r²SCAN puts the filled d bands of Ag too high, so any transitions from them begin too low, in a true metal by some tenths of an eV.", "The lowest plasmon is taken as the first energy at which ε₁ rises through zero with an ε₂ under 2, or under 5 if that zero is sharp."], "values": {"unscreened_plasma_energy_of_free_electrons_eV": 4.53, "least_unscreened_plasma_energy_over_polarisations_eV": 4.3, "polarisation_of_plasmon_and_onset": "along c", "lowest_plasmon_eV": null, "interband_onset_eV": null, "reflectance_percent": {"450 nm": 57, "550 nm": 60, "633 nm": 63, "650 nm": 64}, "permittivity_at_633_nm": {"ε1": -8.4, "ε2": 20}, "interband_ε2": {"0.5 eV": 48, "0.75 eV": 41, "1 eV": 44, "1.25 eV": 45, "1.5 eV": 31, "2 eV": 19, "3 eV": 10, "5 eV": 5.7}, "plasmonic_quality_−ε1/ε2_at_633_nm": 0.42, "colour_CIELAB": {"L*": 82, "a*": 1, "b*": 3, "C*": 3}, "sunlight_absorbed_by_an_opaque_piece_percent": 35, "daylight_through_a_10_nm_film_percent": 24, "width_of_hyperbolic_range_eV": 0.0, "absorption_of_a_small_sphere_in_water_um2_per_um3": {"400 to 700 nm": 18, "700 to 1350 nm": 3.9}, "mean_interband_ε2_from_800_to_2500_nm": 42}, "structure": {"cell": {"a": 4.12, "c": 15.175}, "sites": [["Pd", "2a", 0, 0, 0], ["Pd", "8g", 0, 0.5, 0.1223], ["Ag", "4e", 0, 0, 0.2493], ["Sb", "2b", 0, 0, 0.5]], "relaxed_in": "r²SCAN", "starting_structure": "a calculated one from the Alexandria database"}, "ground_state": {"method": "r²SCAN", "program": "dft", "energy_above_hull_meV_per_atom": 5, "magnetic_order": "none"}, "notes_on_the_results": {"notes": ["The free electrons' plasma energy is 4.53 eV (4.3 across c and 5.0 along c). The plasmon is given for light polarised along c, where the crystal conducts best. That polarisation's ε₁ first rises through zero at 4.39 eV, but with an ε₂ of 5.9 that is too damped to count as a plasmon. That polarisation has no plasmon up to 24 eV.", "Up to 8 eV, the mean ε₂ of the transitions between bands has a local peak of 49 at 1.1 eV. For light polarised along c, the ε₂ of the transitions between bands is already over 1 at 0.3 eV, the lowest energy that is looked at, so no onset is given.", "At 633 nm, depending on the polarisation, it reflects 62% across c and 65% along c, a contrast of 3 points.", "The absorption of a small sphere of it in water has no strong, clear peak between 0.5 and 5 eV, but rises to 72 μm² per μm³ by 5 eV. The sphere's plasmon needs ε₁ near −3.5 and a small ε₂.", "From 6.27 eV to 7.22 eV, ε₁ is negative for one polarisation and positive for another, and that is the widest of several such stretches. But to count as hyperbolic it has to be larger in size than ε₂ in both, and no such range is 0.05 eV wide. Within that stretch it comes nearest at 6.52 eV, where ε is 0.24 + 3.9i across c and −0.56 + 4.3i along c."]}, "run_times": {"this_property": ["r²SCAN single point with independent-particle optics (8 atoms, 512 k-points, 139 bands, k·p interpolation between the k-points): 1.8 min on 4 vCPUs (AMD EPYC)."]}}